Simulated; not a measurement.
{"formula": "Ba4Ag3Ge20", "space_group": "Pm-3n", "property": "relaxed structure and ground state", "method": {"name": "optB86b-vdW", "program": "VASP 6.6.1", "in_general": "The crystal is relaxed with density functional theory in VASP, a plane-wave PAW code, using optB86b-vdW, a nonlocal van der Waals functional, with spin. DFT starts from a learned potential's guess (PET-MAD or PET-OMat) where that lies near the starting structure, and from the starting structure too where the guess goes far. A few collinear magnetic orders are tried wherever a moment survives, and the relaxation keeps the starting symmetry unless such an order lowers it. All this is at 0 K, for perfectly ordered crystals, without zero-point energy, spin–orbit coupling or a Hubbard U. VASP gives the energies, forces and stresses, and our own optimiser moves the atoms and the cell, with the stress corrected for the finite cutoff."}, "values": {"volume_Å3_per_atom": 23.87, "density_g_per_cm3": 5.99, "formation_energy_eV_per_atom": -0.3, "band_gap_eV": 0.0, "magnetic_order": "none"}, "structure": {"cell": {"a": 10.883}, "sites": [["Ba", "2a", 0, 0, 0], ["Ba", "6c", 0.25, 0, 0.5], ["Ag", "6d", 0.25, 0.5, 0], ["Ge", "16i", 0.183, 0.183, 0.183], ["Ge", "24k", 0, 0.1153, 0.3082]], "relaxed_in": "optB86b-vdW", "starting_structure": "a calculated one from the Materials Project", "before_relaxation": {"space_group": "Pm-3n", "cell": {"a": 11.02}, "sites": [["Ba", "2a", 0, 0, 0], ["Ba", "6c", 0.25, 0, 0.5], ["Ag", "6d", 0.25, 0.5, 0], ["Ge", "16i", 0.1829, 0.1829, 0.1829], ["Ge", "24k", 0, 0.1152, 0.3073]]}}, "notes_on_the_results": {"notes": ["Relaxed Ba₄Ag₃Ge₂₀: space group Pm-3n, 54 atoms in the primitive cell, 23.87 Å³ per atom, 5.99 g/cm³", "Neighbours: Ba1 has 20 Ge (8 at 3.45 and 12 at 3.58 Å). Ba2 has 20 Ge (8 at 3.65, 8 at 4.05 and 4 at 4.23 Å) and 4 Ag at 3.85 Å. Ag has 4 Ge at 2.55 Å and 4 Ba at 3.85 Å. Ge1 has 4 Ge (3 at 2.52 and 1 at 2.53 Å), 4 Ba (1 at 3.45 and 3 at 4.05 Å) and 3 Ag at 4.05 Å [9 more Ge at 3.98 to 4.09 Å]. Ge2 has 3 Ge (1 at 2.51 and 2 at 2.52 Å), 1 Ag at 2.55 Å and 4 Ba (1 at 3.58, 2 at 3.65 and 1 at 4.23 Å) [11 more Ge at 4.04 to 4.18 Å].", "Formation energy: −0.300 eV per atom, from bcc Ba (space group Im-3m), fcc Ag (space group Fm-3m) and Ge (space group Fd-3m).", "Magnetism: no moments survive from a start with parallel spins.", "Band gap (optB86b-vdW): none, so it is a metal. The density of states at the Fermi level, averaged over about 0.1 eV, is 0.30 per eV per atom."]}, "run_times": {"this_calculation": ["The learned potential PET-MAD, first guess at the structure, which DFT may not use (54 atoms): 9 s on 4 vCPUs (AMD EPYC).", "VASP, optB86b-vdW single point, 2 runs (54 atoms): 7.4 min (4 k-points, spin-polarised, light settings) and 22 min (54 k-points) on 32 vCPUs (Intel Xeon).", "The learned potential PET-OMat, finite-difference Hessian to precondition DFT's relaxation (54 atoms): 11 s on 4 vCPUs (AMD EPYC).", "VASP, optB86b-vdW relaxation (54 atoms, 3×3×3 k-mesh, 9 steps): 46 min on 32 vCPUs (AMD EPYC).", "VASP, optB86b-vdW single point with band energies (54 atoms, 54 k-points, bands at 26 k-points): 60 min on 32 vCPUs (AMD EPYC).", "Together these used 72 vCPU-hours."]}}